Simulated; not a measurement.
{"formula": "HgIn2Te4", "space_group": "I-42m", "property": "relaxed structure and ground state", "method": {"name": "revPBE", "program": "dft", "in_general": "The crystal is relaxed with density functional theory in a plane-wave PAW code, using revPBE, a GGA functional, with spin. DFT starts from a learned potential's guess (PET-MAD or PET-OMat) where that lies near the starting structure, and from the starting structure too where the guess goes far. A few collinear magnetic orders are tried wherever a moment survives, and the relaxation keeps the starting symmetry unless such an order lowers it. All this is at 0 K, for perfectly ordered crystals, without zero-point energy, spin–orbit coupling, a Hubbard U or long-range dispersion forces.", "caveats": ["Spin–orbit coupling, which is left out, may narrow or close this gap. In our tests on 257 tellurides, pooled over methods from PBE and r²SCAN to hybrids and G₀W₀, it took 0.2 eV off the gap in the median, and up to 0.6.", "Two orderings of Hg and In have been reported. This is the one in I-42m, and the one in I-4 is calculated apart."]}, "structure": {"cell": {"a": 6.405, "c": 13.232}, "sites": [["Hg", "2a", 0, 0, 0], ["In", "4d", 0, 0.5, 0.25], ["Te", "8i", 0.2737, 0.2737, 0.1171]], "relaxed_in": "revPBE", "starting_structure": "a guess, made by ordering Hg and In as in a defect stannite, in the cell of an entry of the Crystallography Open Database", "before_relaxation": {"space_group": "I-42m", "cell": {"a": 6.186, "c": 12.37}, "sites": [["Hg", "2a", 0, 0, 0], ["In", "4d", 0, 0.5, 0.25], ["Te", "8i", 0.273, 0.273, 0.113]]}}, "values": {"volume_Å3_per_atom": 38.77, "density_g_per_cm3": 5.76, "formation_energy_eV_per_atom": -0.302, "band_gap_eV": 0.49, "least_direct_gap_eV": 0.49, "magnetic_order": "none"}, "notes_on_the_results": {"notes": ["Relaxed HgIn₂Te₄: space group I-42m, 7 atoms in the primitive cell, 38.77 Å³ per atom, 5.76 g/cm³", "Neighbours: Hg has 4 Te at 2.92 Å [HgTe₄ tetrahedron, angles 106 to 116°]. In has 4 Te at 2.88 Å [InTe₄ tetrahedron, angles 105 to 112°]. Te has 2 In at 2.88 Å and 1 Hg at 2.92 Å.", "Formation energy: −0.302 eV per atom, from fcc Hg (space group Fm-3m; revPBE puts this form 1 meV per atom lower than α-Hg), tetragonal In (space group I4/mmm) and trigonal Te (space group P3_121).", "Magnetism: no moments survive from a start with parallel spins.", "Band gap (revPBE): 0.49 eV, direct, at Γ. Spin–orbit coupling, which is left out, may narrow or close this gap. In our tests on 257 tellurides, pooled over methods from PBE and r²SCAN to hybrids and G₀W₀, it took 0.2 eV off the gap in the median, and up to 0.6."]}, "run_times": {"this_calculation": ["The learned potential PET-MAD, first guess at the structure, which DFT may not use (7 atoms): 16 s on 4 vCPUs (AMD EPYC).", "revPBE single point, 2 runs (7 atoms): 15 s (36 k-points, spin-polarised) and 21 s (128 k-points) on 4 vCPUs.", "revPBE relaxation, 2 runs (7 atoms): 13 s (147 k-points, 2 steps) and 57 s (75 k-points, 12 steps) on 4 vCPUs (AMD EPYC).", "revPBE single point with band energies, 2 runs (7 atoms, 75 k-points): 4 s (bands at 3 k-points) and 15 s (bands at 61 k-points) on 4 vCPUs (AMD EPYC).", "Together these used 9.4 vCPU-minutes."]}}